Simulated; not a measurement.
{"material": "Im-3m Na(111) on Fm-3m NiSi₂(111)", "family": "joints between two conductors", "design": {"substrate": "NiSi2", "film": "Na", "fit": 1}, "method": "One abrupt interface between two stoichiometric slabs in vacuum, at 0 K, with the film strained to the substrate. Indices are on the axes of each space group's standard setting. Each crystal was relaxed beforehand in r²SCAN+rVV10 in VASP. The learned potential PET-MAD ranked its faces and endings, and with D3 chose the arrangement, and but for magnetic metals and some other magnets set the film's thinning and inner displacements and each slab's far face, which DFT holds as they are. r²SCAN+rVV10 in our DFT code (PAW, 480 eV, dipole correction) relaxed up to 6 Å on each side of the interface, and the same atoms of each slab alone, for up to three pairs of endings. The values are those of the pair with the highest work of separation less the cost of its two cuts, which is the potential's less what the bare slabs gain in DFT.", "check_against_measurements": {"summary": "The works were compared with published values for 30 pairs. The 6 pairs of solid elements, whose values rest on estimated surface energies, were 0.27 J/m² off (root mean square), but the 24 of a metal on a carbide, nitride or boride, mostly measured as liquid drops and then raised by 28% (the median by which the solid metals' calculated surface energies exceed their liquids' measured surface tensions), were 1.3 J/m² too high on average, and their differences hardly beat predicting none (1.15 against 1.26 J/m²). The work functions of 41 faces, nearly all of elements, were 0.31 eV off, and 0.11 eV too low on average. Works between other compounds, and the distance, are unchecked. About a fifth of the library was added after this comparison: most of its magnets, ordered alloys and semimetals, every crystal of over 24 atoms, and those with Pr, Nd or a noble gas.", "properties": {"work of separation": {"bar": "missed, with an error in a change of 1.18 J/m², against a bar of 0.45 and 1.44 for predicting no change", "least_change_taken_as_resolved": "1.45 J/m²"}, "contact potential": {"bar": "missed, with an error in a change of 0.41 eV, against a bar of 0.30 and 0.82 for predicting no change", "least_change_taken_as_resolved": "0.45 eV"}}}, "warnings": ["Nothing tests how far the two crystals would react in time, or whether this interface could be grown. Other faces, endings or oxygen contents can give very different values."], "caution": "Some of these results are doubtful; see the notes after them.", "substrate": {"formula": "NiSi2", "space_group": "Fm-3m", "lattice_lengths_A": [5.375, 5.375, 5.375], "face": "(111)", "cells_in_the_ending": 1, "outer_planes_before_relaxing": "Si, Ni at 0.8 Å, Si at 1.6 Å", "on_the_relaxed_bare_face": "each element's outermost atom lies at a depth of 0.0 Å for Si and 0.7 Å for Ni", "bare_work_function_eV": 4.66}, "film": {"formula": "Na", "space_group": "Im-3m", "lattice_lengths_A": [4.183, 4.183, 4.183], "face": "(111)", "cells_in_the_ending": 1, "outer_planes_before_relaxing": "Na, Na at 1.2 Å, Na at 2.4 Å", "note": "The lattice lengths are the unstrained crystal's, and the bare levels the strained film's.", "bare_work_function_eV": 2.65}, "fit": "3 cells of Na(111) on 7 of NiSi₂(111), with [11-2] along [2-31], in 87.6 Å² and 114 atoms; the film is strained by −1.9% and −1.9% in the plane and +1.6% along its normal", "values": {"work_of_separation_J_per_m2": 1.36, "shortest_distance_across_A": 2.88, "contact_potential_eV": -2.01}, "standard_errors": {}, "definitions": {"work_of_separation_J_per_m2": "The energy to part the interface into two relaxed slabs, with the film still strained.", "shortest_distance_across_A": "The shortest distance between an atom of the substrate and one of the film.", "contact_potential_eV": "The film's work function less the substrate's, on the bare faces that join."}, "search": ["the learned potential PET-MAD, with D3's dispersion, relaxed 32 placings, and has a work of separation of 1.58 J/m² for this one", "NiSi₂ ends, before relaxing and in one cell of its face, in Si, Ni at 0.8 Å, Si at 1.6 Å"], "other_endings": [], "bonding": "shortest distance across 2.88 Å (Na–Si, the film's atom first); contacts within 1.17 times their covalent radii and 0.7 Å of both atoms' shortest: Na–Si 24.0 per nm² at 2.88–3.05 Å", "structure": {"cell_A": [[-1.9, 9.874, 0.0], [-7.601, -6.582, 0.0], [0.0, 0.0, 38.4]], "symbols": "Si Ni Si Si Ni Si Si Ni Si Si Ni Si Si Ni Si Si Ni Si Si Ni Si Si Ni Si Si Ni Si Si Ni Si Si Ni Si Si Ni Si Si Ni Si Si Ni Si Si Ni Si Si Ni Si Si Ni Si Si Ni Si Si Ni Si Si Ni Si Si Ni Si Si Ni Si Si Ni Si Si Ni Si Si Ni Si Si Ni Si Si Ni Si Si Ni Si Na Na Na Na Na Na Na Na Na Na Na Na Na Na Na Na Na Na Na Na Na Na Na Na Na Na Na Na Na Na", "substrate_atoms": 84, "positions_from_the_learned_potential_A": [[-5.7, -1.09, 7.57], [-5.7, -3.29, 8.33], [-3.8, -2.19, 9.05], [-5.7, -3.29, 10.61], [-3.8, -2.19, 11.41], [-5.7, -1.1, 12.16], [-3.8, -2.2, 13.72], [-5.7, -1.1, 14.48], [-5.7, -3.29, 15.24], [-5.7, -1.1, 16.83], [-5.7, -3.29, 17.52], [-3.8, -2.2, 18.36], [-7.6, 2.2, 7.57], [-7.6, 0.0, 8.33], [-5.7, 1.1, 9.05], [-7.6, 0.0, 10.61], [-5.7, 1.1, 11.41], [-7.6, 2.2, 12.16], [-5.7, 1.09, 13.72], [-7.6, 2.19, 14.48], [-7.6, -0.0, 15.23], [-7.6, 2.19, 16.82], [-7.61, -0.0, 17.5], [-5.72, 1.09, 18.28], [-3.8, 2.2, 7.57], [-3.8, 0.0, 8.33], [-1.9, 1.1, 9.05], [-3.8, 0.0, 10.61], [-1.9, 1.1, 11.41], [-3.8, 2.2, 12.16], [-1.9, 1.09, 13.72], [-3.8, 2.19, 14.48], [-3.8, -0.0, 15.24], [-3.8, 2.18, 16.82], [-3.8, -0.01, 17.52], [-1.9, 1.1, 18.28], [-5.7, 5.49, 7.57], [-5.7, 3.3, 8.33], [-3.8, 4.39, 9.05], [-5.7, 3.29, 10.61], [-3.8, 4.39, 11.41], [-5.7, 5.49, 12.16], [-3.8, 4.39, 13.71], [-5.7, 5.49, 14.48], [-5.7, 3.29, 15.23], [-5.7, 5.49, 16.83], [-5.7, 3.29, 17.51], [-3.79, 4.38, 18.27], [-7.6, -4.38, 7.57], [-0.0, 0.0, 8.33], [-7.6, 4.39, 9.05], [-0.0, 0.0, 10.61], [-7.6, 4.39, 11.41], [-7.6, -4.39, 12.16], [-7.6, 4.39, 13.71], [-7.6, -4.39, 14.48], [-1.9, 9.87, 15.23], [-7.59, -4.39, 16.82], [-7.6, -6.58, 17.51], [-7.59, 4.38, 18.29], [-1.9, 5.49, 7.57], [-1.9, 3.3, 8.33], [-7.6, -2.19, 9.05], [-1.9, 3.29, 10.61], [-7.6, -2.19, 11.41], [-1.9, 5.49, 12.16], [-7.6, -2.19, 13.72], [-1.9, 5.49, 14.48], [-1.9, 3.29, 15.22], [-1.9, 5.49, 16.82], [-1.9, 3.29, 17.49], [-7.61, -2.2, 18.27], [-1.9, -1.09, 7.57], [-3.8, 6.59, 8.33], [-1.9, 7.68, 9.05], [-3.8, 6.58, 10.61], [-1.9, 7.68, 11.41], [-1.9, -1.1, 12.16], [-1.9, 7.68, 13.72], [-1.9, -1.1, 14.48], [-3.8, 6.59, 15.24], [-1.91, -1.1, 16.83], [-3.8, 6.58, 17.52], [-1.9, 7.69, 18.28], [-4.5, 1.12, 30.83], [-3.87, -2.17, 29.57], [-1.34, 0.02, 28.58], [-6.41, -4.37, 27.29], [-3.88, -2.18, 26.02], [-1.72, 0.16, 24.58], [-6.26, -5.05, 23.49], [-3.92, -2.18, 22.76], [-1.82, -0.99, 20.29], [-3.84, 2.14, 20.19], [-6.4, -4.37, 30.83], [-7.67, 2.21, 29.57], [-5.14, 4.41, 28.58], [-2.61, 6.6, 27.29], [-7.68, 2.21, 26.02], [-4.89, 4.61, 24.68], [-2.12, 7.09, 23.48], [-7.62, 2.2, 20.32], [-5.65, 5.34, 20.3], [-7.56, -4.37, 20.2], [-2.6, 6.6, 30.83], [-1.97, 3.31, 29.57], [-7.04, -1.08, 28.58], [-4.51, 1.11, 27.29], [-1.98, 3.31, 26.02], [-7.0, -1.41, 24.66], [-5.23, 1.33, 23.43], [-2.02, 3.36, 22.78], [-5.84, -1.06, 20.26], [-1.92, 5.54, 20.17]], "relaxed_positions_A": [[-5.7, -1.09, 7.57], [-5.7, -3.29, 8.33], [-3.8, -2.19, 9.05], [-5.7, -3.29, 10.61], [-3.8, -2.19, 11.41], [-5.7, -1.1, 12.16], [-3.81, -2.2, 13.73], [-5.7, -1.11, 14.48], [-5.7, -3.3, 15.27], [-5.7, -1.1, 16.86], [-5.7, -3.29, 17.53], [-3.8, -2.19, 18.38], [-7.6, 2.2, 7.57], [-7.6, 0.0, 8.33], [-5.7, 1.1, 9.05], [-7.6, 0.0, 10.61], [-5.7, 1.1, 11.41], [-7.6, 2.2, 12.16], [-5.71, 1.09, 13.73], [-7.6, 2.19, 14.48], [-7.6, -0.01, 15.26], [-7.61, 2.19, 16.85], [-7.61, -0.0, 17.52], [-5.72, 1.1, 18.32], [-3.8, 2.2, 7.57], [-3.8, 0.0, 8.33], [-1.9, 1.1, 9.05], [-3.8, 0.0, 10.61], [-1.9, 1.1, 11.41], [-3.8, 2.2, 12.16], [-1.91, 1.09, 13.73], [-3.8, 2.18, 14.48], [-3.8, -0.01, 15.27], [-3.81, 2.18, 16.85], [-3.81, -0.0, 17.53], [-1.9, 1.1, 18.3], [-5.7, 5.49, 7.57], [-5.7, 3.3, 8.33], [-3.8, 4.39, 9.05], [-5.7, 3.29, 10.61], [-3.8, 4.39, 11.41], [-5.7, 5.49, 12.16], [-3.81, 4.38, 13.73], [-5.7, 5.48, 14.48], [-5.7, 3.28, 15.26], [-5.71, 5.49, 16.86], [-5.7, 3.29, 17.52], [-3.8, 4.38, 18.3], [-7.6, -4.38, 7.57], [-0.0, 0.0, 8.33], [-7.6, 4.39, 9.05], [-0.0, 0.0, 10.61], [-7.6, 4.39, 11.41], [-7.6, -4.39, 12.16], [-7.6, 4.38, 13.73], [-7.6, -4.39, 14.48], [-1.9, 9.86, 15.26], [-7.6, -4.39, 16.85], [-7.6, -6.58, 17.52], [-7.59, 4.38, 18.32], [-1.9, 5.49, 7.57], [-1.9, 3.3, 8.33], [-7.6, -2.19, 9.05], [-1.9, 3.29, 10.61], [-7.6, -2.19, 11.41], [-1.9, 5.49, 12.16], [-7.61, -2.2, 13.73], [-1.91, 5.48, 14.48], [-1.9, 3.28, 15.25], [-1.92, 5.49, 16.85], [-1.91, 3.29, 17.5], [-7.61, -2.19, 18.3], [-1.9, -1.09, 7.57], [-3.8, 6.59, 8.33], [-1.9, 7.68, 9.05], [-3.8, 6.58, 10.61], [-1.9, 7.68, 11.41], [-1.9, -1.1, 12.16], [-1.91, 7.68, 13.73], [-1.9, -1.1, 14.48], [-3.8, 6.57, 15.28], [-1.91, -1.1, 16.86], [-3.81, 6.58, 17.54], [-1.9, 7.7, 18.32], [-4.49, 1.12, 30.92], [-3.86, -2.17, 29.66], [-1.33, 0.02, 28.66], [-6.4, -4.37, 27.37], [-3.87, -2.18, 26.1], [-1.71, 0.17, 24.7], [-6.25, -5.05, 23.51], [-3.88, -2.18, 22.8], [-1.82, -0.98, 20.34], [-3.83, 2.13, 20.23], [-6.39, -4.37, 30.92], [-7.66, 2.21, 29.66], [-5.13, 4.41, 28.66], [-2.6, 6.6, 27.37], [-7.67, 2.21, 26.1], [-4.87, 4.62, 24.77], [-2.11, 7.09, 23.5], [-7.61, 2.2, 20.4], [-5.64, 5.34, 20.35], [-7.55, -4.38, 20.24], [-2.59, 6.6, 30.92], [-1.96, 3.31, 29.66], [-7.03, -1.08, 28.66], [-4.5, 1.11, 27.37], [-1.97, 3.31, 26.1], [-6.98, -1.42, 24.75], [-5.19, 1.32, 23.47], [-1.99, 3.33, 22.82], [-5.85, -1.07, 20.32], [-1.93, 5.54, 20.23]], "largest_force_eV_per_A": 0.023}, "notes_on_the_results": {"warnings": ["The joined cell has rearranged, moving an atom of Na in Na by 2.1 Å, and another search could end elsewhere.", "In the joined cell, through much of the slab of Na, some distances between neighbours have changed by about 0.3 Å beyond any strain, so it may no longer have the structure that is named."]}, "run_times": ["structure search with the learned potential PET-MAD and D3 (114 atoms): 267 s on 16 vCPUs (AMD EPYC).", "r²SCAN+rVV10 relaxation of a slab in our DFT code, 3 runs (30 to 114 atoms): 14 to 125 s each on 16 vCPUs (AMD EPYC).", "r²SCAN+rVV10 single point of a slab in our DFT code, 3 runs (30 to 114 atoms): 29 to 265 s each on 16 vCPUs (AMD EPYC, Intel Xeon)."]}